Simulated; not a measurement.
{"formula": "Ag2ZnAuF6", "space_group": "P-1", "property": "relaxed structure and formation energy", "method": {"name": "r²SCAN", "program": "dft", "known_error": "On oxides and halides in our tests, it missed measured formation enthalpies by 0.07 eV per atom and volumes by 1% on average. Its competing phases and elements may have used any of our builds. Put on one zero, their energies agreed within 0.13 meV per atom in nine of ten, but about one magnetic run in fifty ended in another state."}, "notes": ["A learned potential took the relaxation's first steps, and DFT finished it. No distortion of lower symmetry was looked for, except any that an order of spins or orbitals brings, so the crystal may be unstable against one.", "The values with spin–orbit coupling rest on a further run, with no atom moved and the spins started along c. All the others leave it out.", "The hull is built from a list of measured and predicted phases of these elements, in the same method. Most of those were relaxed by a learned potential and then loosely by DFT, which in a few left the potential's cell as it was.", "In our tests the cohesive energies of 22 transition metals missed by 0.4 eV per atom on average, and a compound carries its elements' errors in proportion.", "A label such as F1 counts that element's sites, in the structure's order.", "The formation energy is relative to fcc Ag, hcp Zn, fcc Au and F₂ molecules.", "Our list of phases has no other structure of this formula, so none was compared.", "Its gap is called direct or indirect in the zone of the magnetic cell, which is twice as large as the crystal's primitive cell and folds its bands.", "r²SCAN can choose the wrong magnetic order, or give one to a crystal that really has none."], "caution": "Some of these results are doubtful; see the notes after them.", "structure": {"cell": {"a": 5.18, "b": 5.426, "c": 5.809, "alpha": 62.75, "beta": 71.72, "gamma": 88.35}, "sites": [["Ag", "2i", 0.2959, 0.7001, 0.523], ["Zn", "1a", 0, 0, 0], ["Au", "1e", 0.5, 0.5, 0], ["F", "2i", 0.1063, 0.6012, 0.1896], ["F", "2i", 0.2664, 0.0888, 0.6436], ["F", "2i", 0.2835, 0.1303, 0.1119]], "relaxed_in": "r²SCAN", "before_relaxation": {"source": "a calculated one from the Alexandria database", "space_group": "P-1", "cell": {"a": 5.278, "b": 5.535, "c": 6.006, "alpha": 63.12, "beta": 71.65, "gamma": 89.24}, "sites": [["Ag", "2i", 0.293, 0.7002, 0.5299], ["Zn", "1a", 0, 0, 0], ["Au", "1e", 0.5, 0.5, 0], ["F", "2i", 0.1055, 0.6017, 0.1874], ["F", "2i", 0.2703, 0.0895, 0.6518], ["F", "2i", 0.279, 0.1285, 0.1206]]}}, "values": {"formation_energy_eV_per_atom": -1.527, "energy_above_hull_meV_per_atom": 80, "cohesive_energy_eV_per_atom": 3.12, "band_gap_eV": 0.87, "gap_is_direct": false, "least_direct_gap_eV": 1.02, "density_g_per_cm3": 7.2, "volume_Å3_per_atom": 13.66, "magnetic_order": "antiferromagnetic", "kind_of_order_is_decided_in_this_method": true, "net_moment_μB_per_formula_unit": 0.0, "formation_energy_with_spin_orbit_eV_per_atom": -1.528, "band_gap_with_spin_orbit_eV": 0.81, "dimensions_of_bonding": 3, "is_polar": false, "nearest_neighbours_Å": {"Zn–F": 1.94, "Au–F": 2.05, "Ag–F": 2.27}, "neighbours": {"Ag": "5 F at 2.27 to 2.68 Å, 1 Au at 3.00 Å and 1 Ag at 3.03 Å [1 more F at 3.06 Å]", "Zn": "6 F (2 at 1.94, 2 at 2.04 and 2 at 2.08 Å) [ZnF₆ octahedron, angles 87 to 93°]", "Au": "4 F (2 at 2.05 and 2 at 2.18 Å) and 2 Ag at 3.00 Å [AuF₄ square, angles 85 to 95°]", "F1": "1 Zn at 2.08 Å, 1 Au at 2.18 Å and 2 Ag at 2.31 and 2.68 Å", "F2": "1 Zn at 1.94 Å and 2 Ag at 2.27 and 2.50 Å", "F3": "1 Zn at 2.04 Å, 1 Au at 2.05 Å (Zn–F–Au 137°) and 1 Ag at 2.48 Å"}, "shortest_distances_of_other_pairs_Å": {"Ag–Zn": 3.53, "Zn–Au": 3.7}, "lowest_mixture_of_other_formulas": [{"formula": "AgAuF4", "space_group": "I4/mcm", "share_of_atoms": 0.4, "formation_energy_eV_per_atom": -1.29, "structure_is_from": "the Materials Project"}, {"formula": "AgZnF3", "space_group": "R-3c", "share_of_atoms": 0.333, "formation_energy_eV_per_atom": -2.028, "structure_is_by_analogy": true}, {"formula": "Ag2ZnF4", "space_group": "Pbam", "share_of_atoms": 0.233, "formation_energy_eV_per_atom": -1.78, "structure_is_from": "OQMD"}, {"formula": "Au", "share_of_atoms": 0.033}], "energy_above_that_mixture_meV_per_atom": 80}, "notes_on_the_results": {"notes": ["Through its 5 F, Ag shares edges with 2 Ag and 1 Zn, and corners with 3 Zn and 3 Au. Through its 6 F, Zn shares edges with 2 Ag, and corners with 6 Ag and 4 Au. Through its 4 F, Au shares corners with 6 Ag and 4 Zn.", "Without a U, the gap in r²SCAN of a compound with moments on an open d shell can be several times too narrow."]}, "run_times": {"relaxation_and_ground_state": ["The learned potential PET-MAD, first guess at the structure, which DFT may not use (10 atoms): 15 s on 4 vCPUs (AMD EPYC).", "r²SCAN single point, 2 runs (10 atoms): 14 s (72 k-points, spin-polarised) and 15 s (150 k-points, light settings) on 4 vCPUs (AMD EPYC).", "r²SCAN single point, 18 runs (spin-polarised): from 7 s (10 atoms, 150 k-points, light settings) to 24 s (20 atoms, 168 k-points) on 16 vCPUs (AMD EPYC), summing to 3.8 min.", "r²SCAN relaxation (10 atoms, 150 k-points, spin-polarised, 7 steps): 25 s on 16 vCPUs (AMD EPYC).", "r²SCAN single point with band energies, 3 runs (20 atoms, spin-polarised): from 14 s (60 k-points, bands at 13 k-points) to 94 s (168 k-points, bands at 280 k-points) on 16 vCPUs (AMD EPYC), summing to 2.4 min.", "r²SCAN+SOC single point with band energies (20 atoms, 60 k-points, bands at 13 k-points): 60 s on 16 vCPUs (AMD EPYC).", "Together these used 2.1 vCPU-hours."]}}